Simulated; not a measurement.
{"material": "amorphous SiO₂/largely crystalline HfO₂ with an oxide layer of 75% Ce and 25% Lu", "family": "dipole layers between amorphous silica and largely crystalline hafnia", "design": {"dopant": "Lu", "codopant": "Ce", "share": 75}, "added_cations_1e14_per_cm2": {"Ce": 5.44, "Lu": 1.81}, "method": "Learned potentials made this structure. NEP89 quenched the two films, and PET-MAD relaxed them, and then, with every mass set to 25 u, melted the middle of the stack at 5000 K, held it at 3200 K for 4.5 ps, cooled it to 1400 K in 9 ps and then to 100 K, and relaxed it. r²SCAN at 500 eV (PAW, Γ point, dipole correction) then relaxed it for up to 12 steps, towards 0.12 eV/Å. Atoms tagged 0 stayed where the potentials put them, and those tagged 2 moved as one body. The undoped stacks' and crystalline oxides' values were calculated beforehand in the DFT code, with the same PAW files. A threshold shift is the vacuum step of a blank, which is the same stack with a layer of HfO₂, less this stack's.", "check_against_measurements": "This method missed its check: for six elements, differences between mean shifts were 0.32 V off, where 0.25 was allowed and predicting no change gives 0.44. That supports a large change's direction, and not its size. The other quantities are unchecked. No measured shift was compared for Ce. No measured shift was compared for Lu.", "limits": "There is no silicon channel, gate metal or fixed charge, and the layer was put at the interface by hand. The potentials have no explicit long-range electrostatics. PET-MAD's energies favour large dipoles more than r²SCAN's do, so it probably exaggerates differences between layers. The slab's free faces can set its gap. The melt's height is fixed by an assumed volume for each oxide, which the added thickness mostly repeats.", "note": "This is one small glass. Its step scatters from glass to glass by 0.6 to 1.2 V, depending on the layer, so only the mean of many is a prediction. A state's shares are as the DFT code divides it among the atoms, and another division would give other shares.", "zero_of_the_shifts": "The blank only adds HfO₂ to HfO₂, which should shift nothing, yet its vacuum step lies 0.26 ± 0.05 V from that of the stack with no layer, for an unknown cause. So the zero of these shifts is unsure by about that much, and those from the blank were mostly more negative than the measured ones.", "threshold_shift_of_all_cells_V": {"mean": -0.427, "standard_error": 0.062, "cells": 127, "mean_from_the_stack_with_no_layer": -0.159}, "r2SCAN": {"vacuum_step_hafnia_less_silica_eV": -2.468, "slab_gap_eV": 1.169, "highest_filled_state_shares": {"O": 0.91, "Si": 0.03, "Hf": 0.0, "Lu": 0.0, "Ce": 0.06}, "lowest_empty_state_shares": {"O": 0.03, "Si": 0.0, "Hf": 0.0, "Lu": 0.0, "Ce": 0.97}, "threshold_shift_V": 0.563, "largest_force_left_eV_per_angstrom": 0.119, "dopants": {"Ce": {"effective_coordination_number": 5.08, "oxygen_bond_angstrom": 2.237, "share_of_its_oxygens_on_Si": 0.54, "share_of_its_oxygens_on_Hf": 0.46}, "Lu": {"effective_coordination_number": 5.55, "oxygen_bond_angstrom": 2.214, "share_of_its_oxygens_on_Si": 0.58, "share_of_its_oxygens_on_Hf": 0.5}}, "Si_O_Si_bridges": 38, "oxygens_on_one_Si": 20, "O_O_bonds": 0}, "structure_from_the_learned_potentials": {"cell_angstrom": [10.5, 10.5, 29.0], "elements": "O O O O O Si O Si O O O O Si O Si O Si O Si O O O O Si O Si Si Si O Si O O O Si O Si Si O Si Si O O Si O O Si O Si O O O O O O O Si Si O O O O Si O O O O O O Si O O Si O Hf O O O O Hf Hf O O Hf O O Hf O O Hf O Hf O O O O O Hf O Hf O O O O O O O Hf O O O Hf Hf Hf O O Hf O Hf Hf O O O Hf Hf Hf O O O O O O Hf Hf Hf O O Hf O O O O O O Hf O Lu Ce O O Ce O Ce Ce O O O O Lu Ce O O O O O Ce O O", "tags": "00010111010101100110000000010110111000000010110111001100010111111011110112222121121122112121222212112222122121122112121222111122211211121111121211111111111111111111111", "positions_angstrom": [[1.98, 3.914, 7.922], [7.871, 2.614, 8.039], [5.545, 5.747, 6.543], [5.353, 8.274, 10.525], [4.013, 0.08, 5.963], [1.172, 1.546, 12.024], [5.972, 5.64, 10.072], [0.336, 5.622, 11.599], [9.98, 6.447, 5.162], [7.563, 1.143, 15.15], [4.756, 4.007, 8.311], [7.327, 0.548, 12.232], [0.583, 4.335, 8.651], [7.115, 9.845, 9.632], [4.171, 8.976, 11.398], [0.914, 9.46, 8.901], [7.845, 2.907, 6.424], [10.146, 1.466, 12.451], [2.137, 10.336, 9.502], [8.814, 4.104, 5.903], [8.344, 1.584, 5.589], [6.611, 7.559, 8.221], [1.002, 4.284, 5.508], [5.262, 9.753, 6.579], [1.362, 9.98, 6.387], [8.335, 0.04, 6.111], [10.143, 5.045, 6.002], [9.211, 8.01, 12.281], [5.351, 8.254, 5.956], [4.952, 4.178, 13.711], [0.362, 2.289, 18.002], [2.798, 0.661, 8.215], [1.795, 5.488, 12.361], [7.961, 0.012, 10.825], [1.593, 3.046, 11.608], [9.176, 7.733, 5.8], [5.084, 4.227, 6.742], [10.095, 8.07, 7.097], [2.203, 3.553, 6.333], [0.196, 9.522, 7.452], [6.27, 3.27, 6.174], [4.989, 9.603, 8.166], [2.671, 4.203, 11.833], [9.394, 0.018, 7.366], [8.756, 1.197, 10.091], [4.973, 4.355, 9.884], [2.123, 1.965, 6.028], [3.206, 9.247, 16.434], [1.963, 1.041, 13.41], [5.751, 3.364, 10.907], [6.756, 10.362, 6.451], [8.835, 9.25, 5.182], [3.755, 7.954, 12.581], [3.103, 7.612, 16.159], [10.26, 2.956, 8.824], [2.582, 0.539, 6.616], [6.294, 7.138, 6.673], [3.076, 9.273, 10.251], [7.734, 7.048, 5.992], [6.134, 3.061, 13.738], [8.425, 3.841, 10.356], [1.348, 1.548, 14.843], [3.474, 2.148, 18.304], [7.064, 4.948, 17.892], [1.574, 0.747, 10.691], [10.331, 5.324, 7.604], [3.474, 4.592, 10.499], [0.606, 5.124, 10.071], [8.785, 2.623, 9.367], [9.792, 4.897, 12.629], [3.7, 4.014, 5.925], [6.013, 8.775, 9.146], [8.929, 7.915, 20.047], [1.95, 7.367, 22.311], [5.448, 0.684, 23.838], [0.2, 0.998, 22.012], [5.447, 3.491, 23.776], [1.556, 5.145, 16.473], [8.951, 2.117, 22.306], [3.71, 8.904, 19.723], [5.223, 1.936, 16.407], [1.948, 0.684, 23.833], [5.465, 1.047, 18.333], [1.715, 9.648, 16.923], [5.451, 8.744, 23.784], [5.451, 7.368, 22.315], [5.493, 4.821, 19.991], [1.912, 2.368, 20.235], [3.701, 10.033, 23.41], [1.989, 7.563, 20.183], [0.202, 10.035, 23.408], [8.575, 9.26, 16.17], [3.699, 0.999, 22.018], [8.95, 5.932, 23.836], [5.445, 5.931, 23.838], [7.204, 8.776, 21.833], [7.947, 7.84, 14.941], [0.2, 6.251, 22.016], [1.766, 0.825, 18.107], [5.515, 7.561, 20.205], [1.948, 5.931, 23.831], [3.699, 6.251, 22.016], [1.946, 3.491, 23.771], [7.199, 6.252, 22.023], [7.22, 2.318, 18.025], [3.693, 3.521, 21.821], [0.197, 4.78, 23.4], [7.17, 10.317, 18.311], [0.199, 8.771, 21.83], [4.048, 9.926, 17.761], [0.183, 3.412, 19.657], [3.696, 4.781, 23.402], [5.448, 2.117, 22.309], [8.964, 9.328, 11.362], [6.477, 9.043, 14.109], [7.201, 10.034, 23.414], [5.489, 2.33, 20.005], [1.948, 2.116, 22.302], [7.026, 8.903, 19.72], [1.953, 8.742, 23.78], [8.948, 3.493, 23.774], [0.195, 3.522, 21.817], [3.612, 3.622, 19.692], [5.478, 6.154, 18.552], [0.352, 8.706, 19.683], [8.915, 2.442, 20.211], [7.198, 3.525, 21.823], [7.2, 1.002, 22.024], [8.951, 8.743, 23.788], [2.056, 10.071, 19.713], [0.252, 7.193, 18.241], [7.198, 4.782, 23.407], [7.284, 3.62, 19.596], [2.11, 6.286, 17.997], [7.097, 7.489, 18.253], [8.954, 0.685, 23.835], [8.806, 6.42, 18.068], [9.18, 4.842, 19.281], [9.057, 6.401, 16.069], [3.907, 4.833, 17.958], [6.265, 6.89, 15.606], [3.708, 8.775, 21.828], [2.376, 1.439, 16.104], [8.951, 7.37, 22.316], [10.378, 7.181, 11.532], [9.022, 0.313, 13.694], [7.193, 4.919, 11.616], [3.607, 3.64, 13.025], [4.62, 10.369, 12.126], [8.916, 0.594, 17.066], [10.256, 10.276, 18.596], [6.823, 3.263, 15.962], [4.659, 7.438, 14.417], [4.053, 9.702, 15.119], [4.618, 4.477, 15.278], [1.792, 4.777, 19.363], [1.318, 3.189, 14.747], [3.077, 3.491, 16.349], [10.398, 4.808, 14.855], [5.323, 10.123, 19.949], [8.927, 3.612, 15.591], [10.425, 0.904, 15.264], [9.56, 8.672, 13.743], [3.807, 7.33, 18.46], [5.625, 0.51, 13.839], [5.478, 5.556, 13.064], [7.986, 7.043, 12.77]]}, "structure_after_r2SCAN": {"cell_angstrom": [10.5, 10.5, 29.0], "elements": "O O O O O Si O Si O O O O Si O Si O Si O Si O O O O Si O Si Si Si O Si O O O Si O Si Si O Si Si O O Si O O Si O Si O O O O O O O Si Si O O O O Si O O O O O O Si O O Si O Hf O O O O Hf Hf O O Hf O O Hf O O Hf O Hf O O O O O Hf O Hf O O O O O O O Hf O O O Hf Hf Hf O O Hf O Hf Hf O O O Hf Hf Hf O O O O O O Hf Hf Hf O O Hf O O O O O O Hf O Lu Ce O O Ce O Ce Ce O O O O Lu Ce O O O O O Ce O O", "tags": "00010111010101100110000000010110111000000010110111001100010111111011110112222121121122112121222212112222122121122112121222111122211211121111121211111111111111111111111", "positions_angstrom": [[1.98, 3.914, 7.922], [7.871, 2.614, 8.039], [5.545, 5.747, 6.543], [5.327, 8.249, 10.506], [4.013, 0.08, 5.963], [1.269, 1.632, 11.932], [6.128, 5.645, 9.985], [0.439, 5.652, 11.561], [9.98, 6.447, 5.162], [7.798, 1.324, 14.965], [4.756, 4.007, 8.311], [7.424, 0.561, 12.184], [0.583, 4.335, 8.651], [7.112, 9.815, 9.636], [4.174, 9.003, 11.371], [0.914, 9.46, 8.901], [7.845, 2.907, 6.424], [10.258, 1.651, 12.411], [2.127, 10.352, 9.476], [8.814, 4.104, 5.903], [8.344, 1.584, 5.589], [6.611, 7.559, 8.221], [1.002, 4.284, 5.508], [5.262, 9.753, 6.579], [1.362, 9.98, 6.387], [8.335, 0.04, 6.111], [10.143, 5.045, 6.002], [9.346, 8.046, 12.238], [5.351, 8.254, 5.956], [5.14, 4.372, 13.574], [0.668, 2.432, 17.732], [2.798, 0.661, 8.215], [1.869, 5.492, 12.389], [8.012, -0.015, 10.769], [1.808, 3.087, 11.504], [9.176, 7.733, 5.8], [5.084, 4.227, 6.742], [10.095, 8.07, 7.097], [2.203, 3.553, 6.333], [0.196, 9.522, 7.452], [6.27, 3.27, 6.174], [4.989, 9.603, 8.166], [2.823, 4.274, 11.803], [9.394, 0.018, 7.366], [8.813, 1.149, 10.031], [5.056, 4.418, 9.847], [2.123, 1.965, 6.028], [3.343, 9.362, 16.261], [2.106, 1.071, 13.263], [5.773, 3.4, 10.876], [6.756, 10.362, 6.451], [8.835, 9.25, 5.182], [3.709, 8.016, 12.562], [3.21, 7.731, 15.965], [10.26, 2.956, 8.824], [2.582, 0.539, 6.616], [6.294, 7.138, 6.673], [3.068, 9.326, 10.262], [7.734, 7.048, 5.992], [6.464, 3.421, 13.501], [8.49, 3.772, 10.38], [1.56, 1.594, 14.708], [3.809, 2.284, 18.036], [7.423, 5.042, 17.645], [1.522, 0.793, 10.608], [10.331, 5.324, 7.604], [3.599, 4.797, 10.51], [0.676, 5.13, 10.06], [8.803, 2.588, 9.343], [9.882, 4.949, 12.587], [3.7, 4.014, 5.925], [6.001, 8.762, 9.133], [9.258, 7.968, 19.752], [2.279, 7.431, 22.007], [5.776, 0.748, 23.534], [0.528, 1.061, 21.708], [5.775, 3.555, 23.472], [1.826, 5.227, 16.267], [9.279, 2.18, 22.002], [4.034, 8.991, 19.44], [5.475, 1.965, 16.077], [2.276, 0.748, 23.53], [5.743, 1.137, 18.066], [1.898, 9.717, 16.903], [5.78, 8.808, 23.481], [5.78, 7.432, 22.011], [5.805, 4.92, 19.667], [2.21, 2.395, 19.916], [4.029, 10.096, 23.106], [2.331, 7.621, 19.857], [0.53, 10.098, 23.104], [8.804, 9.452, 15.961], [4.028, 1.062, 21.714], [9.279, 5.995, 23.532], [5.774, 5.994, 23.534], [7.532, 8.84, 21.529], [8.115, 7.928, 14.878], [0.528, 6.314, 21.712], [2.065, 0.985, 18.005], [5.855, 7.639, 19.902], [2.277, 5.994, 23.528], [4.028, 6.315, 21.712], [2.275, 3.555, 23.467], [7.528, 6.316, 21.719], [7.452, 2.425, 17.752], [4.022, 3.584, 21.517], [0.526, 4.844, 23.097], [7.462, 10.44, 18.06], [0.528, 8.835, 21.526], [4.283, 10.05, 17.519], [0.498, 3.538, 19.391], [4.024, 4.845, 23.098], [5.777, 2.18, 22.005], [9.044, 9.329, 11.294], [6.622, 9.139, 14.092], [7.53, 10.098, 23.11], [5.796, 2.41, 19.745], [2.277, 2.18, 21.998], [7.348, 8.999, 19.436], [2.282, 8.806, 23.476], [9.277, 3.556, 23.471], [0.523, 3.586, 21.514], [3.952, 3.761, 19.412], [5.819, 6.267, 18.197], [0.688, 8.814, 19.375], [9.228, 2.509, 19.901], [7.526, 3.589, 21.519], [7.528, 1.065, 21.721], [9.28, 8.807, 23.484], [2.377, 10.151, 19.542], [0.567, 7.277, 17.968], [7.526, 4.845, 23.103], [7.596, 3.71, 19.324], [2.446, 6.411, 17.752], [7.443, 7.619, 17.961], [9.283, 0.749, 23.532], [9.139, 6.523, 17.886], [9.491, 4.942, 19.079], [9.309, 6.492, 15.871], [4.196, 4.955, 17.689], [6.418, 6.958, 15.584], [4.037, 8.838, 21.524], [2.619, 1.454, 15.936], [9.28, 7.434, 22.012], [10.503, 7.211, 11.484], [9.186, 0.371, 13.585], [7.314, 4.943, 11.566], [3.79, 3.716, 12.995], [4.732, 10.364, 12.087], [9.214, 0.772, 16.914], [10.514, 10.468, 18.507], [7.102, 3.396, 15.719], [4.836, 7.567, 14.282], [4.149, 9.816, 14.926], [4.887, 4.59, 15.154], [2.118, 4.864, 19.136], [1.55, 3.234, 14.618], [3.327, 3.547, 16.13], [10.676, 4.902, 14.717], [5.635, 10.21, 19.674], [9.221, 3.687, 15.513], [10.645, 0.95, 15.131], [9.752, 8.73, 13.661], [4.171, 7.453, 18.143], [5.748, 0.603, 13.76], [5.489, 5.781, 12.902], [8.118, 7.11, 12.784]]}, "run_times": ["melt and quench of 2 cells with the learned potential PET-MAD, 64 runs (167 atoms): 2,022 to 11,481 s each on 4 vCPUs (AMD EPYC, Intel Xeon).", "r²SCAN relaxation, 128 runs (167 atoms): 419 to 11,751 s each on 16 vCPUs (AMD EPYC, Intel Xeon).", "HSE06 single point, 4 runs (167 atoms): 603 to 1,278 s each on 16 vCPUs (AMD EPYC, Intel Xeon)."]}